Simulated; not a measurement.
{"formula": "C3H10CuO8", "space_group": "P-1", "property": "electric field gradients and quadrupole couplings", "method": {"name": "r²SCAN+rVV10", "program": "dft", "known_error": "In our tests on 74 crystals, none a known magnet or with a U, 83 quadrupole couplings lay typically 10% from the measured ones, but small ones can be far off, and in four salts with nearly degenerate d orbitals Fe's Mössbauer splittings were mostly 1.6 to 3 times too large."}, "notes": ["The gradients are for atoms at rest. Vzz is the tensor's principal value of largest size. A coupling is the size of eQVzz/h, for the isotope's tabulated quadrupole moment Q (Stone, IAEA, INDC(NDS)-0833, 2021). A site's number counts its element's sites in the structure's order.", "The gradients are those of the magnetic state, whose order, uneven filling of the orbitals or slight distortion can give a site a gradient or an asymmetry that the structure's symmetry forbids. Where it makes a site's atoms differ, the largest is given. An NQR line leaves out the hyperfine field of that order, which would split it.", "Our tests had no ²H. Where water or a CH₃, NH₃ or NH₄ group turns, a measured coupling is an average, and can be far smaller.", "The remaining notes are on the crystal's structure and ground state.", "r²SCAN binds monovalent Cu in oxides too weakly against divalent Cu and the metal, by about 0.1 eV for each Cu atom in our test against measurement. So it makes Cu₂O unstable against CuO and Cu, though the real one is stable.", "Without a U, the gap in r²SCAN+rVV10 of a compound with moments on an open d shell can be several times too narrow.", "r²SCAN+rVV10 can choose the wrong magnetic order, or give one to a crystal that really has none."], "caution": "Some of these results are doubtful; see the notes after them.", "structure": {"cell": {"a": 5.136, "b": 7.531, "c": 9.948, "alpha": 106.36, "beta": 98.28, "gamma": 94.01}, "sites": [["Cu", "1a", 0, 0, 0], ["Cu", "1b", 0, 0, 0.5], ["H", "2i", 0.1557, 0.5445, 0.291], ["H", "2i", 0.2276, 0.9867, 0.7328], ["H", "2i", 0.2445, 0.9663, 0.2901], ["H", "2i", 0.265, 0.4593, 0.1288], ["H", "2i", 0.2627, 0.2781, 0.8765], ["H", "2i", 0.3159, 0.8088, 0.6267], ["H", "2i", 0.3098, 0.3592, 0.688], ["H", "2i", 0.3646, 0.33, 0.5324], ["H", "2i", 0.3887, 0.841, 0.3761], ["H", "2i", 0.4707, 0.1691, 0.9395], ["C", "2i", 0.1353, 0.6308, 0.8769], ["C", "2i", 0.1457, 0.42, 0.2016], ["C", "2i", 0.2887, 0.2759, 0.2512], ["O", "2i", 0.1691, 0.8884, 0.6399], ["O", "2i", 0.2108, 0.7941, 0.9612], ["O", "2i", 0.2191, 0.8915, 0.3551], ["O", "2i", 0.248, 0.1045, 0.1778], ["O", "2i", 0.2874, 0.5068, 0.8608], ["O", "2i", 0.2906, 0.1542, 0.8848], ["O", "2i", 0.3342, 0.2645, 0.6016], ["O", "2i", 0.4549, 0.3319, 0.3635]], "relaxed_in": "r²SCAN+rVV10", "starting_structure": "a measured one from the Crystallography Open Database"}, "values": {"sites": {"Cu1": {"Vzz_1e21_V_per_m2": -15.9, "asymmetry": 0.13, "Vzz_axis": "at 88° to its shortest bond (to O)", "isotope": "63Cu", "quadrupole_coupling_size_MHz": 84.6, "highest_NQR_line_MHz": 42.4}, "Cu2": {"Vzz_1e21_V_per_m2": -19.9, "asymmetry": 0.16, "Vzz_axis": "at 88° to its shortest bond (to O)", "isotope": "63Cu", "quadrupole_coupling_size_MHz": 106, "highest_NQR_line_MHz": 53.2}, "H1": {"Vzz_1e21_V_per_m2": 2.78, "asymmetry": 0.05, "isotope": "2H", "quadrupole_coupling_size_MHz": 0.192, "highest_NQR_line_MHz": 0.147}, "H2": {"Vzz_1e21_V_per_m2": 2.71, "asymmetry": 0.16, "isotope": "2H", "quadrupole_coupling_size_MHz": 0.187, "highest_NQR_line_MHz": 0.148}, "H3": {"Vzz_1e21_V_per_m2": 3.19, "asymmetry": 0.13, "isotope": "2H", "quadrupole_coupling_size_MHz": 0.221, "highest_NQR_line_MHz": 0.173}, "H4": {"Vzz_1e21_V_per_m2": 2.57, "asymmetry": 0.01, "isotope": "2H", "quadrupole_coupling_size_MHz": 0.177, "highest_NQR_line_MHz": 0.134}, "H5": {"Vzz_1e21_V_per_m2": 3.54, "asymmetry": 0.09, "isotope": "2H", "quadrupole_coupling_size_MHz": 0.244, "highest_NQR_line_MHz": 0.189}, "H6": {"Vzz_1e21_V_per_m2": 2.8, "asymmetry": 0.14, "isotope": "2H", "quadrupole_coupling_size_MHz": 0.194, "highest_NQR_line_MHz": 0.152}, "H7": {"Vzz_1e21_V_per_m2": 3.43, "asymmetry": 0.11, "isotope": "2H", "quadrupole_coupling_size_MHz": 0.237, "highest_NQR_line_MHz": 0.184}, "H8": {"Vzz_1e21_V_per_m2": 3.64, "asymmetry": 0.09, "isotope": "2H", "quadrupole_coupling_size_MHz": 0.251, "highest_NQR_line_MHz": 0.194}, "H9": {"Vzz_1e21_V_per_m2": 2.91, "asymmetry": 0.15, "isotope": "2H", "quadrupole_coupling_size_MHz": 0.201, "highest_NQR_line_MHz": 0.159}, "H10": {"Vzz_1e21_V_per_m2": 3.24, "asymmetry": 0.12, "isotope": "2H", "quadrupole_coupling_size_MHz": 0.224, "highest_NQR_line_MHz": 0.175}, "C1": {"Vzz_1e21_V_per_m2": 3.95, "asymmetry": 0.39}, "C2": {"Vzz_1e21_V_per_m2": 0.89, "asymmetry": 0.83}, "C3": {"Vzz_1e21_V_per_m2": 4.01, "asymmetry": 0.41}, "O1": {"Vzz_1e21_V_per_m2": -12.4, "asymmetry": 0.52, "isotope": "17O", "quadrupole_coupling_size_MHz": 7.65, "highest_NQR_line_MHz": 2.19}, "O2": {"Vzz_1e21_V_per_m2": 10.2, "asymmetry": 0.74, "isotope": "17O", "quadrupole_coupling_size_MHz": 6.31, "highest_NQR_line_MHz": 1.74}, "O3": {"Vzz_1e21_V_per_m2": -13.4, "asymmetry": 0.54, "isotope": "17O", "quadrupole_coupling_size_MHz": 8.3, "highest_NQR_line_MHz": 2.37}, "O4": {"Vzz_1e21_V_per_m2": 10.3, "asymmetry": 0.72, "isotope": "17O", "quadrupole_coupling_size_MHz": 6.37, "highest_NQR_line_MHz": 1.77}, "O5": {"Vzz_1e21_V_per_m2": -13.6, "asymmetry": 0.46, "isotope": "17O", "quadrupole_coupling_size_MHz": 8.42, "highest_NQR_line_MHz": 2.43}, "O6": {"Vzz_1e21_V_per_m2": -12.4, "asymmetry": 0.82, "isotope": "17O", "quadrupole_coupling_size_MHz": 7.66, "highest_NQR_line_MHz": 2.08}, "O7": {"Vzz_1e21_V_per_m2": -12.4, "asymmetry": 0.85, "isotope": "17O", "quadrupole_coupling_size_MHz": 7.67, "highest_NQR_line_MHz": 2.08}, "O8": {"Vzz_1e21_V_per_m2": -13.0, "asymmetry": 0.51, "isotope": "17O", "quadrupole_coupling_size_MHz": 8.02, "highest_NQR_line_MHz": 2.3}}}, "ground_state": {"method": "r²SCAN+rVV10", "program": "dft", "energy_above_hull_meV_per_atom": 52, "magnetic_order": "ferromagnetic", "kind_of_order_is_decided_in_this_method": false}, "notes_on_the_results": {"notes": ["By Löwdin's projections, Cu1's d orbitals hold 9.26 electrons, and dxy + dx²−y² − (dxz + dyz)/2 − dz² is −0.65, with z along the axis of Vzz; Cu2's d orbitals hold 9.23 electrons, and dxy + dx²−y² − (dxz + dyz)/2 − dz² is −0.70, with z along the axis of Vzz. These counts move charge from anions to cations, so they compare only between sites with like neighbours, and to about 0.03 electron. A positive imbalance makes Vzz more positive, but uneven p orbitals, which aren't counted, often outweigh it.", "Where the asymmetry is near 1, Vzz's sign and axis say little.", "The remaining notes are on the crystal's structure and ground state.", "The magnetic order is undecided, since the lowest states are too close to rank with confidence."]}, "run_times": {"this_property": ["r²SCAN+rVV10 single point with electric field gradients (44 atoms, 128 k-points, spin-polarised): 69 s on 16 vCPUs (AMD EPYC).", "r²SCAN+rVV10 single point (44 atoms, 128 k-points, spin-polarised): 93 s on 16 vCPUs (AMD EPYC).", "Together these used 43 vCPU-minutes."]}}